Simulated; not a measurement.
{"formula": "RbHgZnF6", "space_group": "C2/m", "property": "orbital make-up of the electronic states", "method": {"name": "r²SCAN, with Löwdin's projections of the states", "program": "our DFT code", "known_error": "In our tests on 61 crystals, our DFT code and VASP agreed within 0.05 eV on a centre and 1 point on a share nine times in ten, but another choice of orbitals often changes a share by 10 to 60% of itself, and typically moves a centre by 0.1 eV, or by 0.3 for an early metal's d and 0.7 for a metal's p."}, "notes": ["Our DFT code projects the states on free atoms' orbitals, made orthogonal by Löwdin's method, and our own script averages over energy, so counts and shares are approximate.", "A shell's centre is the mean energy of the middle 80% of its filled states, over all its element's atoms, and its marks are the means around their 10% and 90% points. Its count includes its share of the bonds, so a formally empty shell has one too.", "What a shell has below the lowest energy that is counted, as in the 2s bands of N, O and F, is left out, so its count can be short.", "In our tests against measurement (in arXiv:1505.05245 and arXiv:2007.11150), r²SCAN put the d states of Zn and Cd 1.6 to 3.2 eV too high.", "Energies are from the Fermi level, and states are counted down to −12 eV, or −17 for Rb 4p, Hg 5d and Zn 3d. A shell may have gaps between its marks, so its centre is a mean and needn't be a level. Weight in a distant band can pull a mark far out, and the centre too.", "Densities of states are of both spins, and are converged to about 5%, except beside narrow peaks and in dips. Those at the Fermi level are averaged over about 0.1 eV, so beside a steep edge they take in its tail.", "The empty d shell of Rb isn't projected on, though those of Ca, Sr and Ba are. So the other atoms' figures take in part of that weight, and can read up to about a fifth higher than they would beside one of those three.", "The rest of the states lies in shells that aren't named, such as most elements' outer s, or in no orbital, as between the atoms. Most metals' empty p shells aren't projected on, so their neighbours' counts and shares take in part of that weight.", "These states are calculated without spin–orbit coupling, which would split Hg 5d and Rb 4p.", "The remaining notes are on the crystal's structure and ground state.", "Without a U, r²SCAN can turn an insulating oxide or halide with moments into a metal.", "r²SCAN can give a metal moments that are too large, or that the real one lacks, and can choose the wrong order."], "caution": "The crystal's structure or ground state is in some doubt; see the notes after the results.", "values": {"filled_shells": {"Rb 4p": {"electrons_per_atom": 6.0, "centre_eV": -8.34, "lower_mark_eV": -8.4, "upper_mark_eV": -8.3}, "Hg 5d": {"electrons_per_atom": 9.7, "centre_eV": -4.69, "lower_mark_eV": -6.1, "upper_mark_eV": -1.4}, "Zn 3d": {"electrons_per_atom": 9.8, "centre_eV": -3.85, "lower_mark_eV": -5.4, "upper_mark_eV": -1.4}, "F 2p": {"electrons_per_atom": 5.7, "centre_eV": -2.66, "lower_mark_eV": -5.3, "upper_mark_eV": -1.1}}, "states_at_the_fermi_level_per_eV_per_atom": 0.27, "mean_states_per_eV_per_atom_in_ranges_from_the_fermi_level": {"−1.5 to 0 eV": 0.55, "−0.3 to 0 eV": 0.3, "0 to 0.3 eV": 0.36, "0 to 1.5 eV": 0.074}, "shares_at_the_fermi_level_percent": {"F 2p": 65, "Hg 5d": 23, "Zn 3d": 11, "the rest": 1}, "states_at_the_fermi_level_per_eV_per_atom_of_its_element": {"Hg 5d": 0.55, "Zn 3d": 0.26, "F 2p": 0.26}}, "structure": {"cell": {"a": 12.826, "b": 7.842, "c": 7.512, "beta": 125.01}, "sites": [["Rb", "4i", 0.3311, 0, 0.5429], ["Hg", "4e", 0.25, 0.25, 0], ["Zn", "2a", 0, 0, 0], ["Zn", "2c", 0, 0, 0.5], ["F", "4i", 0.0372, 0, 0.2852], ["F", "4i", 0.3521, 0, 0.1299], ["F", "8j", 0.1321, 0.1781, 0.6519], ["F", "8j", 0.1327, 0.1805, 0.1086]], "relaxed_in": "r²SCAN", "starting_structure": "a calculated one from the Alexandria database"}, "ground_state": {"method": "r²SCAN", "program": "our DFT code", "energy_above_hull_meV_per_atom": 44, "magnetic_order": "antiferromagnetic", "kind_of_order_is_decided_in_this_method": false}, "notes_on_the_results": {"notes": ["Within 1.5 eV of the Fermi level the density of states, per eV and atom and averaged over about 0.1 eV, is highest (0.81) at −1.20 eV. Within 1.5 eV of the Fermi level it is lowest (0.000) at the upper end of that range.", "The remaining notes are on the crystal's structure and ground state.", "The crystal's relaxation began in space group Imma with 18 atoms in the primitive cell, and didn't keep that symmetry.", "The magnetic order is undecided, since the lowest states are too close to rank with confidence.", "The ground state's Fermi level lies about 0.3 eV below a gap of about 3.2 eV, with 4 holes between them for every 36 atoms."]}, "run_times": {"this_property": ["Our DFT code, r²SCAN single point with density of states (36 atoms, 108 k-points, 600-point k-mesh for the density of states, spin-polarised): 5.2 min on 16 vCPUs (Intel Xeon)."]}}